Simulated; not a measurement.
{"formula": "SiAs", "space_group": "Cmc2_1", "property": "spin–orbit splittings at the band edges", "method": {"name": "r²SCAN with spin–orbit coupling", "program": "dft", "known_error": "In our tests on 11 semiconductors with no atom heavier than tellurium, r²SCAN's split-off energies were typically 5% under the measured ones (in Carrier and Wei, arXiv:cond-mat/0403409), while its gaps are usually too narrow, and its spin splittings have had only one test against measurement (Sakano et al., arXiv:1205.3005)."}, "notes": ["The bands, and so the gap, were made self-consistent with spin–orbit coupling, with no atom moved.", "Coordinates of k are in the reciprocal axes of the conventional cell.", "The remaining notes are on the crystal's structure and ground state.", "The gap in r²SCAN+rVV10 is typically 20 to 30% too narrow, by our tests."], "values": {"r²SCAN_gap_without_the_coupling_eV": 1.52, "r²SCAN_gap_with_the_coupling_eV": 1.51, "valence_top_at": "near k = (0.06, 0.01, 0.01)", "conduction_bottom_at": "near k = (0.35, 0.99, 0)", "valence_spin_splitting_meV": 0, "conduction_spin_splitting_meV": 2}, "measured": ["Measured on SiAs (C2/m): band gap 1.45 eV (powder, diffuse reflectance)."], "structure": {"cell": {"a": 3.664, "b": 21.223, "c": 14.201}, "sites": [["Si", "4a", 0, 0.0619, 0], ["Si", "4a", 0, 0.1684, 0.0415], ["Si", "4a", 0, 0.2037, 0.6096], ["Si", "4a", 0, 0.2062, 0.4454], ["Si", "4a", 0, 0.434, 0.9318], ["Si", "4a", 0, 0.4365, 0.0961], ["As", "4a", 0, 0.0011, 0.1432], ["As", "4a", 0, 0.1134, 0.3521], ["As", "4a", 0, 0.2293, 0.8984], ["As", "4a", 0, 0.3129, 0.6458], ["As", "4a", 0, 0.3437, 0.1893], ["As", "4a", 0, 0.4569, 0.3956]], "relaxed_in": "r²SCAN+rVV10", "starting_structure": "a guess, made by putting other elements into another crystal's structure, and relaxing or resizing it with learned potentials"}, "ground_state": {"method": "r²SCAN+rVV10", "program": "dft", "energy_above_hull_meV_per_atom": 0, "magnetic_order": "none"}, "notes_on_the_results": {"notes": ["Without the coupling, neither edge is a threefold level that lies clear of the other bands, so no split-off energy is given.", "Spins at the valence edge: the band's two branches lie within 1 meV of each other. The edge lies 0.095 Å⁻¹ from Γ, where time reversal makes them meet, and 12 meV higher than the band there. That is more than the splitting, so the edge has been moved by something else, and no linear coefficient describes it.", "Spins at the conduction edge: the band's two branches lie 1.6 meV apart. The edge is a valley away from the k-points at which time reversal makes them meet, so it has no linear coefficient."]}, "run_times": {"this_property": ["r²SCAN single point (24 atoms, 20 k-points): 19 s on 4 vCPUs (AMD EPYC).", "r²SCAN single point (24 atoms, 80 k-points): 12 s on 16 vCPUs (AMD EPYC).", "r²SCAN single point with band energies, 3 runs (24 atoms, 20 k-points): from 13 s (bands at 14 k-points) to 32 s (bands at 67 k-points) on 16 vCPUs (AMD EPYC), summing to 63 s.", "r²SCAN+SOC single point with band energies (24 atoms, 20 k-points, with a search for the band edges over many further k-points): 2.6 min on 16 vCPUs (AMD EPYC).", "Together these used 63 vCPU-minutes."]}}